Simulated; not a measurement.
{"formula": "Na2AgP2O7", "space_group": "C2/c", "property": "a calculation that gave no result", "of": {"calculation": "magnetocrystalline anisotropy", "settings": {"functional": "r2SCAN", "self-consistent": false}}, "method": {"name": "magnetocrystalline anisotropy, for the crystal as relaxed in r²SCAN", "program": "dft"}, "notes": ["The remaining notes are on the crystal's structure and ground state.", "r²SCAN can choose the wrong magnetic order, or give one to a crystal that really has none."], "caution": "The crystal's structure or ground state is in some doubt; see the notes after the results.", "structure": {"cell": {"a": 14.613, "b": 5.889, "c": 8.192, "beta": 114.56}, "sites": [["Na", "8f", 0.2327, 0.1319, 0.3021], ["Ag", "4a", 0, 0, 0], ["P", "8f", 0.1085, 0.3543, 0.8491], ["O", "4e", 0, 0.5246, 0.25], ["O", "8f", 0.1096, 0.2425, 0.0188], ["O", "8f", 0.1181, 0.1783, 0.7178], ["O", "8f", 0.1874, 0.4652, 0.3945]], "relaxed_in": "r²SCAN", "starting_structure": "a calculated one from the Open Quantum Materials Database"}, "ground_state": {"method": "r²SCAN", "program": "dft", "energy_above_hull_meV_per_atom": 0, "magnetic_order": "antiferromagnetic"}, "notes_on_the_results": {"notes": ["The anisotropy is not settled, since second variation couldn't be solved, and self-consistent runs alone aren't made for an order of so low a symmetry. The finest k-mesh has 48 points, with a smearing of 0.05 eV.", "The remaining notes are on the crystal's structure and ground state.", "Without a U, the gap in r²SCAN of a compound with moments on an open d shell can be several times too narrow."]}, "run_times": {"this_calculation": ["r²SCAN single point with force-theorem magnetic anisotropy, stopped by an error (24 atoms, 48 k-points, spin-polarised): 70 s on 16 vCPUs (Intel Xeon).", "r²SCAN single point (24 atoms, 48 k-points, spin-polarised): 46 s on 16 vCPUs (Intel Xeon).", "pymatgen, Ewald sums of magnetic dipoles: 1 s on 4 vCPUs (AMD EPYC).", "Together these used 31 vCPU-minutes."]}}